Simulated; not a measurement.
{"formula": "Ru2GaP", "space_group": "P4/mmm", "property": "relaxed structure and formation energy", "method": {"name": "r²SCAN", "program": "dft", "known_error": "On compounds other than oxides and halides in our tests, it missed measured formation enthalpies by 0.06 eV per atom and volumes by 1.6% on average. Its competing phases and elements may have used any of our builds. Put on one zero, their energies agreed within 0.13 meV per atom in nine of ten, but about one magnetic run in fifty ended in another state."}, "notes": ["A learned potential took the relaxation's first steps, and DFT finished it. No distortion of lower symmetry was looked for, except any that an order of spins or orbitals brings, so the crystal may be unstable against one.", "The hull is built from a list of measured and predicted phases of these elements, in the same method. Most of those were relaxed by a learned potential and then loosely by DFT, which in a few left the potential's cell as it was.", "In our tests the cohesive energies of 22 transition metals missed by 0.4 eV per atom on average, and a compound carries its elements' errors in proportion.", "The states at the Fermi level are averaged over about 0.1 eV.", "Our list of phases has no other structure of this formula, so none was compared."], "structure": {"cell": {"a": 2.927, "c": 6.013}, "sites": [["Ru", "2g", 0, 0, 0.2678], ["Ga", "1c", 0.5, 0.5, 0], ["P", "1d", 0.5, 0.5, 0.5]], "relaxed_in": "r²SCAN", "before_relaxation": {"source": "a calculated one from the Alexandria database", "space_group": "P4/mmm", "cell": {"a": 2.955, "c": 6.065}, "sites": [["Ru", "2g", 0, 0, 0.2673], ["Ga", "1c", 0.5, 0.5, 0], ["P", "1d", 0.5, 0.5, 0.5]]}}, "values": {"formation_energy_eV_per_atom": -0.395, "energy_above_hull_meV_per_atom": 117, "cohesive_energy_eV_per_atom": 5.1, "band_gap_eV": 0.0, "states_at_fermi_level_per_eV_per_atom": 0.19, "unenhanced_sommerfeld_coefficient_mJ_per_K2_per_mol_of_atoms": 0.46, "density_g_per_cm3": 9.76, "volume_Å3_per_atom": 12.88, "magnetic_order": "none", "dimensions_of_bonding": 3, "is_polar": false, "nearest_neighbours_Å": {"Ru–P": 2.5, "Ru–Ga": 2.62}, "neighbours": {"Ru": "4 P at 2.50 Å, 4 Ga at 2.62 Å and 5 Ru (1 at 2.79 and 4 at 2.93 Å)", "Ga": "8 Ru at 2.62 Å, 4 Ga at 2.93 Å and 2 P at 3.01 Å", "P": "8 Ru at 2.50 Å and 2 Ga at 3.01 Å [PRu₈ cube]"}, "lowest_mixture_of_other_formulas": [{"formula": "Ru3P2", "space_group": "P-3m1", "share_of_atoms": 0.625, "formation_energy_eV_per_atom": -0.557, "structure_is_from": "Alexandria"}, {"formula": "RuGa2", "space_group": "Fddd", "share_of_atoms": 0.375, "formation_energy_eV_per_atom": -0.439, "structure_is_from": "the Materials Project"}], "energy_above_that_mixture_meV_per_atom": 117}, "notes_on_the_results": {"notes": ["Through its 4 P, Ru shares a face with 1 Ru, edges with 8 Ru, and corners with 8 Ru (Ru–P–Ru 112 to 180°). That count leaves out Ga.", "The formation energy is relative to hcp Ru, α-Ga and black P (measured enthalpies usually start from red P or else from white P, which lies higher).", "No lower state came from starting with parallel spins.", "Its electrons could fill whole bands, but these overlap the next by at least 1.38 eV."]}, "run_times": {"relaxation_and_ground_state": ["The learned potential PET-MAD, first guess at the structure, which DFT may not use (4 atoms): 13 s on 4 vCPUs (AMD EPYC).", "r²SCAN single point, 4 runs (4 atoms): from 6 s (192 k-points, spin-polarised) to 9 s (576 k-points, spin-polarised, light settings) on 4 vCPUs (Intel Xeon), summing to 30 s.", "r²SCAN relaxation (4 atoms, 726 k-points, 6 steps): 12 s on 4 vCPUs (Intel Xeon).", "r²SCAN relaxation (4 atoms, 4,046 k-points, 5 steps): 10 s on 16 vCPUs (Intel Xeon).", "r²SCAN single point with band energies (4 atoms, 968 k-points, bands at 364 k-points): 8 s on 4 vCPUs (Intel Xeon).", "Together these used 6.9 vCPU-minutes."]}}